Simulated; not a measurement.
{"formula": "V5Ga", "space_group": "Cmmm", "property": "relaxed structure and formation energy", "method": {"name": "r²SCAN", "program": "dft", "known_error": "On magnetic metals in our tests, it missed measured formation enthalpies by 0.08 eV per atom and volumes by 2% on average. Its competing phases and elements may have used one too. Put on one zero, their energies agreed within 0.13 meV per atom in nine of ten, but about one magnetic run in fifty ended in another state."}, "notes": ["A learned potential took the relaxation's first steps, and DFT finished it. No distortion of lower symmetry was looked for, except any that an order of spins or orbitals brings, so the crystal may be unstable against one.", "The hull is built from a list of measured and predicted phases of these elements, in the same method. Most of those were relaxed by a learned potential and then loosely by DFT, which in a few left the potential's cell as it was.", "In our tests the cohesive energies of 22 transition metals missed by 0.4 eV per atom on average, and a compound carries its elements' errors in proportion.", "The states at the Fermi level are averaged over about 0.1 eV.", "A label such as V1 counts that element's sites, in the structure's order.", "The formation energy is relative to bcc V and α-Ga.", "Our list of phases has no other structure of this formula, so none was compared.", "r²SCAN can give a metal moments that are too large, or that the real one lacks, and can choose the wrong order."], "structure": {"cell": {"a": 4.26, "b": 12.501, "c": 3.088}, "sites": [["V", "2a", 0, 0, 0], ["V", "4i", 0, 0.3246, 0], ["V", "4j", 0, 0.1624, 0.5], ["Ga", "2c", 0.5, 0, 0.5]], "relaxed_in": "r²SCAN", "before_relaxation": {"source": "a calculated one from the Alexandria database", "space_group": "Cmmm", "cell": {"a": 4.243, "b": 12.363, "c": 3.11}, "sites": [["V", "2a", 0, 0, 0], ["V", "4i", 0, 0.3236, 0], ["V", "4j", 0, 0.1619, 0.5], ["Ga", "2c", 0.5, 0, 0.5]]}}, "values": {"formation_energy_eV_per_atom": -0.165, "energy_above_hull_meV_per_atom": 25, "cohesive_energy_eV_per_atom": 4.53, "band_gap_eV": 0.0, "states_at_fermi_level_per_eV_per_atom": 0.8, "unenhanced_sommerfeld_coefficient_mJ_per_K2_per_mol_of_atoms": 1.89, "density_g_per_cm3": 6.55, "volume_Å3_per_atom": 13.7, "magnetic_order": "antiferromagnetic", "kind_of_order_is_decided_in_this_method": true, "net_moment_μB_per_formula_unit": 0.0, "dimensions_of_bonding": 3, "is_polar": false, "nearest_neighbours_Å": {"V–V": 2.55, "V–Ga": 2.63}, "neighbours": {"V1": "10 V (4 at 2.55, 4 at 3.06 and 2 at 3.09 Å) and 4 Ga at 2.63 Å", "V2": "12 V at 2.55 to 3.09 Å and 2 Ga at 2.68 Å", "V3": "12 V (8 at 2.55 to 2.64 and 4 at 3.05 to 3.09 Å) and 2 Ga at 2.94 Å", "Ga": "12 V (4 at 2.63, 4 at 2.68 and 4 at 2.94 Å) and 2 Ga at 3.09 Å"}, "lowest_mixture_of_other_formulas": [{"formula": "V7Ga", "space_group": "F4_132", "share_of_atoms": 0.667, "formation_energy_eV_per_atom": -0.147, "structure_is_from": "our own calculations"}, {"formula": "V3Ga", "space_group": "Fm-3m", "share_of_atoms": 0.333, "formation_energy_eV_per_atom": -0.278, "structure_is_from": "our own calculations"}], "energy_above_that_mixture_meV_per_atom": 25}, "notes_on_the_results": {"notes": ["The relaxed crystal is itself among the listed phases, one from Alexandria."]}, "run_times": {"relaxation_and_ground_state": ["The learned potential PET-OMat, first guess at the structure, which DFT may not use (6 atoms): 8 s on 4 vCPUs (Intel Xeon).", "r²SCAN single point, 21 runs (6 atoms): from 9 s (560 k-points, light settings) to 32 s (560 k-points, spin-polarised, light settings) on 4 vCPUs (AMD EPYC), summing to 6.8 min.", "r²SCAN single point, 8 runs (12 atoms, spin-polarised): from 13 s (320 k-points, light settings) to 30 s (336 k-points, light settings) on 16 vCPUs (AMD EPYC), summing to 2.6 min.", "r²SCAN relaxation (6 atoms, 432 k-points, 6 steps): 19 s on 4 vCPUs (AMD EPYC).", "r²SCAN relaxation, 3 runs (spin-polarised): from 12 s (6 atoms, 432 k-points, 7 steps) to 25 s (12 atoms, 243 k-points, 8 steps) on 16 vCPUs (AMD EPYC), summing to 55 s.", "r²SCAN single point (12 atoms, 320 k-points, spin-polarised, light settings): 61 s on 16 vCPUs (AMD EPYC).", "r²SCAN single point with band energies (12 atoms, 512 k-points, bands at 210 k-points, spin-polarised): 39 s on 16 vCPUs (AMD EPYC).", "Together these used 1.9 vCPU-hours."]}}